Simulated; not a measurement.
{"formula": "MnCo5", "space_group": "Cmmm", "property": "magnetic ground state among collinear orders", "method": {"name": "r²SCAN", "program": "dft", "known_error": "On metals of V to Ni other than oxides and halides in our tests, it told rightly whether a magnet has a net moment or is an antiferromagnet in 82 of 96, made strong magnets' net moments 14% too large on average, and gave moments to 13 of 22 that have no magnetic order. Its competing phases and elements may have used any of our builds. Put on one zero, their energies agreed within 0.13 meV per atom in nine of ten, but about one magnetic run in fifty ended in another state."}, "notes": ["The moments are spins alone, and a site's is that within a sphere whose radius is about 0.4 of its atom's shortest bond.", "A label such as Co1 counts that element's sites, in the structure's order.", "Moments that are too large can reverse the polarisation's sign, as they do in iron.", "r²SCAN puts the magnetic metals Cr, Fe and Co too low in energy beside many of their compounds, so one that has been made can seem unstable, most of all where that element is among its competing phases.", "In our tests r²SCAN made most magnetic metals' net moments too large, a few by over half. A weak moment can be several times too large, and even a large one may not be real."], "caution": "Some of these results are doubtful; see the notes after them.", "structure": {"cell": {"a": 3.591, "b": 10.524, "c": 3.594}, "sites": [["Mn", "2a", 0, 0, 0], ["Co", "2c", 0.5, 0, 0.5], ["Co", "4i", 0, 0.3265, 0], ["Co", "4j", 0, 0.1716, 0.5]], "relaxed_in": "r²SCAN", "starting_structure": "a calculated one from the Alexandria database"}, "values": {"magnetic_order": "ferromagnetic", "kind_of_order_is_decided_in_this_method": true, "net_moment_μB_per_formula_unit": 12.5, "magnetisation_T": 2.15, "site_moments_μB": {"Mn": 3.44, "Co1": 1.97, "Co2": 1.93, "Co3": 1.9}, "spin_polarisation_at_fermi_level_percent": -55, "list_of_orders": [{"order": "parallel spins", "energy_meV_per_magnetic_atom": 0}, {"order": "Co opposed to Mn (spins opposed in none of the Co2–Co2 pairs at 2.41 Å, none of the Co2–Co3 pairs at 2.42 Å, all of the Co3–Mn pairs at 2.54 Å, none of the Co1–Co3 pairs at 2.54 Å and all of the Co2–Mn pairs at 2.56 Å)", "energy_meV_per_magnetic_atom": 108}, {"order": "spins opposed in none of the Co2–Co2 pairs at 2.41 Å, none of the Co2–Co3 pairs at 2.42 Å, none of the Co3–Mn pairs at 2.54 Å, all of the Co1–Co3 pairs at 2.54 Å and none of the Co2–Mn pairs at 2.56 Å", "energy_meV_per_magnetic_atom": 146}, {"order": "spins opposed in all of the Co2–Co2 pairs at 2.41 Å, all of the Co2–Co3 pairs at 2.42 Å, none of the Co3–Mn pairs at 2.54 Å, none of the Co1–Co3 pairs at 2.54 Å and none of the Co2–Mn pairs at 2.56 Å", "energy_meV_per_magnetic_atom": 185}]}, "ground_state": {"method": "r²SCAN", "program": "dft", "energy_above_hull_meV_per_atom": 76}, "notes_on_the_results": {"notes": ["By their coarse meshes of k-points, the list's energies can be several meV off.", "The polarisation is averaged over about 0.1 eV, and is negative since it favours the minority spin.", "This is the lowest state found from 28 collinear starts. The list's distances and energies, per Mn or Co atom, are from rougher runs with fewer k-points, on the structure relaxed from parallel spins. With the two compared states relaxed and with the full k-points, the best other state lies 107 meV per Mn or Co atom higher. The list leaves out further states, from +177 up."]}}